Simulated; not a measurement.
{"formula": "ZrO2", "space_group": "P2_1/c", "property": "a dopant's or impurity's charge states, levels and formation energy", "of": {"defect": "interstitial Cl"}, "series": ["Guests between the atoms in ZrO2 (P2_1/c)", "Cl between the atoms in different crystals"], "results": {"r²SCAN": {"method": {"name": "r²SCAN supercell at one k-point, searched from several starting structures in PBEsol, with more supplied afterwards, corrected for its size, and set against HSE06's band edges, with the energies of the states that are stable or nearly so from a larger supercell of 144 atoms", "program": "VASP 6.6.1 for the supercells and the alignment of the band edges, and our DFT code for the host's permittivities, gap in HSE06 and competing phases, with our own scripts for the search, the relaxations and the size correction", "known_error": "As it's run here, against 10 measured levels of interstitials (all in Si or Ge), this method was 0.08 eV off on average, or 7% of the gap (18% at worst), where guessing mid-gap is 27% off. Any that it didn't find in the gap (2) count as at its edge. That passed our mark. The tests of the method as it's run here weren't blind: the calculation, and our rules for which values count, were refined after results on those cases had been seen, though nothing was fitted to them. Formation energies were checked only for 8 interstitial 3d metals in Si, and were 0.43 eV (16%) from measured ones on average, and mostly too low.", "formation_energies": "They are VASP's, all lowered by 0.02 eV, which is our DFT code's difference from it on single points at a charge of −1, each with its own elements. That is because VASP's PAW files here are lighter."}, "values": {"host_band_gap_in_HSE06_eV": 5.21, "stable_charges": [3, 1, -1], "further_charges_may_be_stable": true, "transition_levels": [{"charges": "+3/+1", "above_valence_band_eV": 1.11, "below_conduction_band_eV": 4.1}, {"charges": "+1/-1", "above_valence_band_eV": 2.04, "below_conduction_band_eV": 3.17}], "formation_energy_with_fermi_level_at_valence_band_top_eV": {"+3": 0.9, "+2": 2.33, "+1": 3.12, "0": 5.41, "-1": 7.19}, "formation_energy_with_fermi_level_in_mid_gap_eV": 4.59, "growth_for_these_energies": {"favours_the_defect": "most", "chemical_potentials_from_elements_at_0_K_eV": {"Cl": -1.2}, "in_equilibrium_with": ["Cl₂ gas at 1000 K and 1 bar"]}, "capture_of_a_carrier": {"charge_before": 0, "captures": "electron", "zero_phonon_line_eV": 3.42, "relaxation_energy_eV": 1.46, "mean_phonon_energy_meV": 49, "huang_rhys_factor": null, "classical_barrier_to_nonradiative_capture_eV": 0.66, "emission_peak_if_radiative_eV": 1.96, "emission_width_at_300_K_eV": 0.73}}, "bader_charges": {"method": "Bader's partition of r²SCAN's density in our DFT code, on VASP's structures and spins, in units of e. They are usually much smaller than formal charges.", "by_the_cell's_charge": {"+3": {"guest": 0.72, "nearest_neighbours": [{"element": "O", "count": 4, "mean_charge": -1.06, "in_the_perfect_crystal": -1.32}]}, "+1": {"guest": -0.69, "nearest_neighbours": [{"element": "Zr", "count": 4, "mean_charge": 2.65, "in_the_perfect_crystal": 2.69}, {"element": "O", "count": 9, "mean_charge": -1.27, "in_the_perfect_crystal": -1.35}]}, "−1": {"guest": -0.7, "nearest_neighbours": [{"element": "Zr", "count": 4, "mean_charge": 2.64, "in_the_perfect_crystal": 2.69}, {"element": "O", "count": 9, "mean_charge": -1.34, "in_the_perfect_crystal": -1.34}]}}}, "second_code": {"method": "Our DFT code repeated the stable states in r²SCAN as single points on VASP's structures and spins, with its own PAW files and its own energies of the elements. It then searched each for a lower electronic state, with the spin free and the atoms held. The structures, the band edges, any change in a larger supercell and any hydrogen-like estimate are taken from the first calculation, so those aren't checked.", "levels_above_valence_band": {"(+3/+1)": {"VASP_eV": 1.11, "dft_eV": 1.11, "difference_as_percent_of_the_gap": 0.0}, "(+1/−1)": {"VASP_eV": 2.04, "dft_eV": 2.06, "difference_as_percent_of_the_gap": 0.4}}, "formation_energy_from_the_elements_in_mid_gap": {"VASP_eV": 3.41, "dft_eV": 3.39, "difference_as_percent": -0.6}, "search_by_charge": {"+3": "It found no state more than 0.05 eV lower.", "+1": "It found no state more than 0.05 eV lower.", "−1": "It found no state more than 0.05 eV lower."}}, "g0w0": {"method": "Our DFT code ran G₀W₀ from r²SCAN, without spin–orbit coupling, on the host's own cell, with a k-mesh of 3×3×3, and on the defect's closed shells, with the supercell's 72 sites and one k-point. A closed shell's quasiparticle gives the level with the atoms held, and our own code corrects that for the cell's size, taking its charge as a point. VASP's energy of the relaxation that follows is added where an electron leaves, and subtracted where one arrives. A level that takes several electrons at once is the mean of its steps. These levels weren't converged in the cell's size or checked against measurements, and a d or f level can depend strongly on the functional from which G₀W₀ starts.", "host's_gap_eV": 5.5, "levels": {"(+3/+1)": {"r²SCAN's_level_as_percent_of_HSE06's_gap": 21, "no_value_in_G₀W₀": "Some of the charge went to a band."}, "(+1/−1)": {"r²SCAN's_level_as_percent_of_HSE06's_gap": 39, "G₀W₀'s_level_above_its_valence_band_eV": 2.13, "as_percent_of_its_gap": 39, "steps": [{"from_charge": 1, "to_charge": 0, "G₀W₀'s_level_with_the_atoms_held_eV": 5.4, "r²SCAN's_relaxation_energy_eV": 2.75, "change_in_a_larger_supercell_eV": -0.02}, {"from_charge": -1, "to_charge": 0, "G₀W₀'s_level_with_the_atoms_held_eV": 0.57, "r²SCAN's_relaxation_energy_eV": 1.07, "change_in_a_larger_supercell_eV": -0.02}]}}}}, "HSE06": {"method": {"name": "HSE06 supercell at one k-point, with the atoms relaxed from where r²SCAN left them after a search in PBEsol, and also from where the other hybrid did, and from the structures that were supplied afterwards, and corrected for its size, with r²SCAN's changes of energy in a larger supercell of 144 atoms", "program": "Our DFT code, after the semilocal runs in VASP 6.6.1, with our own scripts for the search, the relaxations and the size correction", "known_error": "As it's run here, against 9 measured levels of interstitials (all in Si or Ge), this method was 0.13 eV off on average, or 12% of the gap (28% at worst), where guessing mid-gap is 26% off. Any that it didn't find in the gap (2) count as at its edge. That missed our pass mark, since it lacked over a fifth of the levels. It gave no value for 1 more. The tests of the method as it's run here weren't blind: the calculation, and our rules for which values count, were refined after results on those cases had been seen, though nothing was fitted to them."}, "values": {"host_band_gap_eV": 5.29, "stable_charges": [3, 1, -1], "further_charges_may_be_stable": true, "transition_levels": [{"charges": "+3/+1", "above_valence_band_eV": 1.08, "below_conduction_band_eV": 4.2}, {"charges": "+1/-1", "above_valence_band_eV": 2.18, "below_conduction_band_eV": 3.11}]}}, "DD-RSH-CAM": {"method": {"name": "DD-RSH-CAM supercell at one k-point, with the atoms relaxed from where r²SCAN left them after a search in PBEsol, and also from where the other hybrid did, and from the structures that were supplied afterwards, and corrected for its size, with r²SCAN's changes of energy in a larger supercell of 144 atoms", "program": "Our DFT code, after the semilocal runs in VASP 6.6.1, with our own scripts for the search, the relaxations and the size correction", "known_error": "As it's run here, against 9 measured levels of interstitials (all in Si or Ge), this method was 0.23 eV off on average, or 20% of the gap (54% at worst), and mostly too high, where guessing mid-gap is 26% off. Any that it didn't find in the gap (2) count as at its edge. That missed our pass mark, since it lacked over a fifth of the levels. It gave no value for 1 more. The tests of the method as it's run here weren't blind: the calculation, and our rules for which values count, were refined after results on those cases had been seen, though nothing was fitted to them."}, "values": {"host_band_gap_eV": 6.33, "stable_charges": [3, 1, -1], "further_charges_may_be_stable": true, "transition_levels": [{"charges": "+3/+1", "above_valence_band_eV": 1.66, "below_conduction_band_eV": 4.67}, {"charges": "+1/-1", "above_valence_band_eV": 2.92, "below_conduction_band_eV": 3.41}]}}}, "formation_energy_from_the_elements_in_mid_gap": {"about": "The guest comes from its element at 0 K, and any atom that it replaces returns to its own, so no compound limits their chemical potentials. The Fermi level is in the middle of HSE06's gap, and each method has its own lowest charge there. The elements have r²SCAN's structures and magnetic orders in each method, but for weak moments and moves worth under 0.05 eV, and any change that r²SCAN found in a larger supercell is added in each, unless the notes on HSE06 say otherwise. Unless it's noted otherwise, the r²SCAN and rev-vdW-DF2 values are VASP's, shifted by our DFT code's difference from it on single points in r²SCAN. The HSE06 value comes from the same code and supercells as its levels, with no dispersion forces. The rev-vdW-DF2 value comes from single points in VASP on r²SCAN's structures and spins, at each charge within 0.5 eV of the lowest in r²SCAN. HSE06's and rev-vdW-DF2's formation energies haven't been checked against measurements.", "r²SCAN": {"program": "VASP, shifted towards our DFT code", "charge": -1, "energy_eV": 3.39}, "HSE06": {"program": "our DFT code", "charge": -1, "energy_eV": 3.76, "by_charge_with_fermi_level_at_valence_band_top_eV": {"+3": -0.13, "+1": 2.04, "−1": 6.4}}, "rev-vdW-DF2": {"program": "VASP, shifted towards our DFT code", "charge": -1, "energy_eV": 2.93}, "agreement": {"on_the_sign": "they agree", "spread_eV": 0.83, "spread_as_percent_of_the_mean_size": 25}}, "explaining_quantities": {"about": "These are for the first supercell, and the charges that came out stable, except those whose energy is only an estimate. Each functional relaxes from the last one's structure, and stops once it's predicted to gain under 8 meV more (16 in r²SCAN, after its first step), so distances may be a few hundredths of an Å off its own minimum, or still the last one's. One k-point can split bonds that should be equal, by as much as 6% for a soft centre in a narrow gap, and so a splitting of that size doesn't show a real distortion. A guest's move off its site may be false too. Orbitals are Kohn–Sham ones at the supercell's one k-point, which misses the band edges, and count from that functional's own valence-band top with no correction for the cell's charge, so they aren't transition levels. The nearest atoms needn't all be bonded.", "host_band_edges_on_r²SCAN's_structure_with_the_mean_potentials_aligned": {"r²SCAN": {"valence_band_top_eV": 0.0, "conduction_band_bottom_eV": 4.15}, "HSE06": {"valence_band_top_eV": -0.7, "conduction_band_bottom_eV": 4.51}}, "host_static_permittivity_in_r²SCAN_principal_values": [16.5, 21.0, 22.8], "r²SCAN": {"moments_and_shares": "within VASP's atomic spheres", "by_charge": {"+3": {"no_atom_moved_in_this_functional": true, "nearest_atoms_Å": {"O": [1.86, 1.87, 1.91, 1.92]}, "largest_move_of_a_host_atom_Å": 0.3, "the_cell's_moment_μB": 0, "highest_filled_orbital": {"eV": -0.13, "percent_on_the_guest": 0}, "lowest_empty_orbital": {"eV": 3.09, "percent_on_the_guest": 39}}, "+1": {"nearest_atoms_Å": {"Zr": [2.45, 2.46, 2.7, 2.91], "O": [2.6, 2.68, 2.76, 2.8, 2.87, 2.87, 2.89, 2.9]}, "largest_move_of_a_host_atom_Å": 2.0, "the_cell's_moment_μB": 0, "highest_filled_orbital": {"eV": 0.0, "percent_on_the_guest": 3}, "lowest_empty_orbital": {"eV": 4.19, "percent_on_the_guest": 0}}, "-1": {"nearest_atoms_Å": {"Zr": [2.46, 2.49, 2.73, 2.82], "O": [2.54, 2.62, 2.68, 2.75, 2.79, 2.81, 2.91, 2.94]}, "largest_move_of_a_host_atom_Å": 1.57, "the_cell's_moment_μB": 0, "highest_filled_orbital": {"eV": 0.37, "percent_on_the_guest": 4}, "lowest_empty_orbital": {"eV": 4.24, "percent_on_the_guest": 0}}}}, "HSE06": {"moments_and_shares": "Hirshfeld's and Voronoi's, in our DFT code", "by_charge": {"+3": {"nearest_atoms_Å": {"O": [1.81, 1.84, 1.88, 1.89]}, "largest_move_of_a_host_atom_Å": 0.32, "the_cell's_moment_μB": 0, "highest_filled_orbital": {"eV": -0.15, "percent_on_the_guest": 0}, "lowest_empty_orbital": {"eV": 4.64}}, "+1": {"nearest_atoms_Å": {"Zr": [2.45, 2.46, 2.69, 2.93], "O": [2.6, 2.67, 2.74, 2.79, 2.85, 2.89, 2.89, 2.89]}, "largest_move_of_a_host_atom_Å": 1.99, "the_cell's_moment_μB": 0, "highest_filled_orbital": {"eV": -0.06, "percent_on_the_guest": 5}, "lowest_empty_orbital": {"eV": 5.36, "percent_on_the_guest": 2}}, "-1": {"nearest_atoms_Å": {"Zr": [2.46, 2.5, 2.73, 2.82], "O": [2.53, 2.6, 2.65, 2.74, 2.8, 2.81, 2.9, 2.96]}, "largest_move_of_a_host_atom_Å": 1.53, "the_cell's_moment_μB": 0, "highest_filled_orbital": {"eV": 0.36, "percent_on_the_guest": 7}, "lowest_empty_orbital": {"eV": 5.38, "percent_on_the_guest": 1}}}}, "DD-RSH-CAM": {"moments_and_shares": "Hirshfeld's and Voronoi's, in our DFT code", "by_charge": {"+3": {"nearest_atoms_Å": {"O": [1.78, 1.82, 1.86, 1.89]}, "largest_move_of_a_host_atom_Å": 0.31, "the_cell's_moment_μB": 0, "highest_filled_orbital": {"eV": -0.05, "percent_on_the_guest": 10}, "lowest_empty_orbital": {"eV": 5.87, "percent_on_the_guest": 30}}, "+1": {"nearest_atoms_Å": {"Zr": [2.45, 2.47, 2.67, 2.96], "O": [2.6, 2.64, 2.73, 2.8, 2.84, 2.89, 2.89, 2.92]}, "largest_move_of_a_host_atom_Å": 1.98, "the_cell's_moment_μB": 0, "highest_filled_orbital": {"eV": -0.07, "percent_on_the_guest": 6}, "lowest_empty_orbital": {"eV": 6.37, "percent_on_the_guest": 2}}, "-1": {"nearest_atoms_Å": {"O": [2.46, 2.49, 2.57, 2.58, 2.69, 2.72, 2.81, 2.98], "Zr": [2.52, 2.53, 2.54, 2.96]}, "largest_move_of_a_host_atom_Å": 0.94, "the_cell's_moment_μB": 0, "highest_filled_orbital": {"eV": 0.62, "percent_on_the_guest": 23}, "lowest_empty_orbital": {"eV": 6.42, "percent_on_the_guest": 4}}}}}, "structure": {"host": {"relaxed_in": "r²SCAN", "relaxed_by": "our DFT code", "cell": {"a": 5.153, "b": 5.225, "c": 5.33, "beta": 99.41}, "sites": [["Zr", "4e", 0.2239, 0.0421, 0.2903], ["O", "4e", 0.0504, 0.7427, 0.5221], ["O", "4e", 0.4311, 0.167, 0.6554]], "starting_structure": "a measured one from the Crystallography Open Database"}, "defect_in_r²SCAN": {"supercell_vectors_Å": [[6.014, -5.225, -5.27], [6.014, 5.225, -5.27], [3.43, 0.0, 10.51]], "the_16_nearest_atoms_from_the_guest_by_charge_Å": {"+3": [["O", 0.42, -1.62, -0.8], ["O", 0.01, -0.83, 1.68], ["O", -0.44, 1.67, 0.82], ["O", 0.0, 0.88, -1.71], ["Zr", 1.95, -0.15, -1.64], ["Zr", -1.96, 0.21, 1.63], ["O", -2.42, -1.29, 0.15], ["O", 2.42, 1.33, -0.15], ["Zr", 1.34, -2.5, 1.12], ["Zr", -1.33, 2.53, -1.12], ["O", 2.81, -1.25, 0.06], ["O", -2.82, 1.3, -0.07], ["Zr", -1.36, -2.85, -1.11], ["Zr", 1.34, 2.89, 1.11], ["O", -1.89, -1.32, -2.49], ["O", 1.89, 1.36, 2.49]], "+1": [["Zr", -1.05, -2.21, 0.06], ["Zr", 2.31, 0.74, -0.44], ["O", 1.06, 2.37, 0.18], ["O", -0.31, -1.6, 2.13], ["Zr", -0.54, 0.3, -2.63], ["O", -2.04, -0.94, -1.61], ["O", -1.57, 1.79, -1.47], ["O", -2.01, 1.67, 1.19], ["O", 1.27, 1.25, -2.25], ["O", -2.55, -0.91, 1.01], ["O", 0.5, -1.56, -2.4], ["Zr", -1.31, 0.17, 2.59], ["O", 2.7, -0.81, 0.96], ["O", 0.84, -2.96, 0.19], ["O", 0.47, 1.21, 2.81], ["Zr", -3.16, 0.62, -0.42]], "-1": [["Zr", 0.85, -2.3, 0.23], ["Zr", -2.34, 0.6, 0.62], ["O", -1.15, 2.27, -0.02], ["O", 0.24, -1.71, -1.97], ["O", -0.47, -1.79, 1.93], ["Zr", 1.29, 0.07, -2.41], ["O", 1.52, 1.62, 1.62], ["O", 2.04, 1.58, -1.07], ["O", 2.48, -1.05, -0.82], ["Zr", 0.33, -0.07, 2.8], ["O", 2.02, -1.07, 1.8], ["O", -0.51, 1.12, -2.67], ["O", -1.35, 1.12, 2.4], ["O", -2.74, -0.98, -0.76], ["Zr", 3.08, 0.51, 0.55], ["Zr", 0.81, 3.07, 0.19]]}}}, "notes": {"on all the methods": ["Charges from +3 to −1 were calculated, in a supercell of 72 atoms whose images lie 9.6 Å apart. There, at one mean-value k-point, away from Γ, VASP relaxed 99 defect structures with PBEsol, and then, with r²SCAN, the best at each charge that the defect held. A relaxation stops, often at its first step in the second functional, once it is predicted to gain under 4 meV more in the first or 8 meV in the second (16 after its first step), and that gain is counted. One that runs out of steps may have up to 50 meV left. The size correction (after Kumagai and Oba) uses a static permittivity of 17 to 23 by axis. Of the structures in PBEsol, 60 began from random places, at charges of +3, +2, +1, 0 and −1, and two of these came to no usable end. Where PBEsol left other forms near the best there, the lowest few were relaxed in r²SCAN too. Last, ten in PBEsol began from the best structure of a nearby charge. That stage found no clearly lower state that is counted. After all that, two more structures were supplied, since other runs of ours suggested a lower state or a further stable charge. At +1 and −1 there were two that we had reached by relaxations, at this charge or others, from a structure that a separate search of ours by DFT had found for the same defect in another supercell. Each was relaxed in r²SCAN in the first supercell and, if it was sound there, in the larger one, which decides. That lowered r²SCAN's own state by 0.50 eV at +1 and 0.10 eV at −1. Each form that we had reached so was also tried in PBEsol at any nearby charge where it seemed promising, and only the best were supplied.", "But for what was supplied, only its likeliest places and some random ones were calculated, so a lower one may have been missed.", "A guest that takes a host atom's site, and leaves that atom between the others, can count as this defect too, but the search often misses such forms. The values aren't compared with those of the two as separate defects, which may cost less.", "At a charge of +1 it has pushed one O so far that it may have taken that atom's site, and left that atom as the interstitial. The two may then cost less apart.", "Only the nearest neighbours are listed, so longer bonds may be left out.", "Every value leaves out spin–orbit coupling, which in r²SCAN hardly changes the host's gap.", "The host was relaxed with its symmetry kept. On a coarser k-mesh that both codes took, VASP's gap with the supercell's PAW files differs from our DFT code's in HSE06 by +0.003 eV (+0.1%), and in DD-RSH-CAM by +0.014 eV (+0.2%).", "DD-RSH-CAM's share of exact exchange comes from the electronic permittivity in r²SCAN, and wasn't made self-consistent. Fitted to the screening in the random-phase approximation on r²SCAN's bands, its inverse range is 1.47 Å⁻¹.", "The search can still miss a lower structure. In 91 settled defects of a random sample, twelve further random starting structures at each charge that they held lowered the least energy at some Fermi level by over 0.1 eV in 11, in r²SCAN's first supercell. The median of those falls was 0.4 eV (17% of the gap), and the largest 1.9 eV. Counting unstable charges too, 27 of 424 states fell by over 0.1 eV. This record's values include no such further random structures.", "To scale any error here, 0.1 eV is 1.9% of this crystal's gap in HSE06. The tests and other runs of ours that the methods' notes cite mostly used earlier builds of the programs."], "on r²SCAN": ["Aligned by the mean electrostatic potential, HSE06's valence-band top lies 0.70 eV below r²SCAN's, and its conduction-band bottom 0.36 eV above r²SCAN's, whose gap is 4.15 eV with the supercell's settings. Unless it is said below, a deep level stays put while those edges move, so its depth changes by that edge's shift.", "With r²SCAN, VASP also relaxed the states that are stable or nearly so in a larger supercell, of 144 atoms whose images lie 12.5 Å apart, and corrected them likewise. That changed their energies by +0.02 eV at +3, +0.07 eV at +2, +0.06 eV at +1, +0.04 eV at 0 and +0.02 eV at −1. The results include those changes, while the structures and the relaxation that follows a capture are the first cell's. Any other charge takes the change of the nearest one that was repeated. Counting from the valence-band top, the first cell alone gave (+3/+1) at 1.09 eV; (+1/−1) at 2.06 eV.", "The level (+3/+1) takes more than one electron at once (negative U), and there the charge +2 lies 0.32 eV higher. The level (+1/−1) takes more than one electron at once (negative U), and there the charge 0 lies 0.25 eV higher.", "At a charge of −1, it has 4 Zr at 2.46 to 2.82 Å and 9 O at 2.54 to 2.97 Å, and one O atom has moved 1.6 Å away from it. At a charge of +1, it has 4 Zr at 2.45 to 2.91 Å and 9 O at 2.60 to 2.98 Å, and one O atom has moved 2.0 Å away from it, and two O have formed a bond of 1.49 Å. At a charge of +3, it has 4 O at 1.86 to 1.92 Å.", "From its element at 0 K, whatever else that would form, it costs 1.20 eV less.", "At a charge of 0 the defect can capture an electron from the conduction-band bottom, which frees 3.42 eV. The atoms then move, by 6.8 amu^½ Å in mass-weighted distance, and give 1.46 eV to phonons, so the emission peaks at 1.96 eV. Of that relaxation, 0.33 eV is the correction for the cell's size, mostly for the ions' polarisation beyond it. The motion and its forces are only those within the cell. By the forces that set off that motion, the phonons' mean energy is 49 meV. That makes the band 0.63 eV wide at half its height in the cold, and 0.73 eV at 300 K. The two states' parabolas cross 0.66 eV up, which is the classical barrier to capture without light. Any error in HSE06's gap passes into these energies. This capture is at the level (0/−1), 1.79 eV above the valence-band top and 3.42 eV below the conduction-band bottom. That isn't among the levels above, since the state at a charge of 0 misses being stable by 0.25 eV where it comes nearest. In that state, with one unpaired electron and 62% of the atoms' spin on one O, it has 4 O at 2.18 to 2.62 Å and 3 Zr at 2.50 to 2.59 Å, and one O atom has moved 0.8 Å away from it. Stiff modes rule the phonons' mean energy, and far softer ones the atoms' motion, so that Huang–Rhys factor can't be trusted. In our tests of an earlier version of this method in GaN, emission peaks were 0.15 to 0.9 eV too low, or 4 to 26% of its gap.", "The study stops at a charge of +3, though the defect may have more electrons to lose. So a level may be missing, and the formation energy too high where the Fermi level is low.", "Cl₂ is taken as no richer than at 1000 K and 1 bar, and all else is at 0 K.", "The size correction reaches 1.5 eV in the first supercell, so the energy at a charge of +3 is less sure. HSE06 often makes so wide a gap too narrow, by a few tenths of an eV or, in the widest, by over 2 eV, so levels may lie further from one edge or both than is given, and one just inside the true gap may be missed. The edges' error also passes into the formation energies of charged states, and of those with a shallow or localised carrier.", "The chemical potentials rest on energies at 0 K in r²SCAN, by our DFT code, of the elements, the host and any competing phases, each relaxed within its symmetry and searched for lower magnetic states in small cells. Those phases were picked from lists of known and predicted crystals by earlier calculations and learned potentials' estimates, so one may have been missed. Unmeasured cells that seem to be only the host with a little of the guest weren't counted.", "Between the charges +1 and −1 this Cl's Bader charge changes by only 0.01 e, so the carriers that make that difference probably lie mostly on the host's atoms."], "on HSE06": ["Our DFT code then relaxed the perfect cell and eight of the defect's structures in HSE06, on the same lattice. The perfect cell's atoms moved by up to 0.01 Å, which gained 0.04 eV, and the defect's structures were given the same moves beforehand. The valence-band top and the gap of 5.29 eV are HSE06's by our DFT code for the crystal's own cell, whose atoms were relaxed likewise, but on a k-mesh and with its symmetry kept. That widened the gap by 0.08 eV.", "At each structure's end our DFT code searched for a lower electronic state, with the net spin free. The atoms were held in that search, so it can miss a state that is lower only once they have moved. For the states that count it found none more than 0.03 eV lower.", "At a charge of +2 the defect was also relaxed from the structure and spin that it has in DD-RSH-CAM, which gave no clearly lower state that it holds tightly. Last, this hybrid relaxed the defect straight from each supplied structure. At +1 and −1 that gave the state that counts, whose gain on relaxing is from there.", "With r²SCAN, VASP also relaxed the states that are stable or nearly so in a larger supercell, of 144 atoms whose images lie 12.5 Å apart, and corrected them likewise. That changed their energies by +0.02 eV at +3, +0.07 eV at +2, +0.06 eV at +1, +0.04 eV at 0 and +0.02 eV at −1. HSE06 wasn't run in that cell, and its energies at those charges are given the same changes. Any other charge takes the change of the nearest one that was repeated.", "As the Fermi level rises through the gap, the defect's charge goes from +3 to +1, then −1. (+3/+1) lies 1.08 eV above the valence-band top and 4.20 eV below the conduction-band bottom. It takes more than one electron at once (negative U), and there the charge +2 lies 0.46 eV higher. (+1/−1) lies 2.18 eV above the valence-band top and 3.11 eV below the conduction-band bottom. It takes more than one electron at once (negative U), and there the charge 0 lies 0.33 eV higher.", "Counting from the valence-band top, the study from r²SCAN's energies, in HSE06's gap of 5.21 eV on r²SCAN's structure, has (+3/+1) at 1.11 eV; (+1/−1) at 2.04 eV.", "At a charge of −1, it has 4 Zr at 2.46 to 2.82 Å and 9 O at 2.53 to 2.97 Å, and one O atom has moved 1.5 Å away from it. At a charge of +1, it has 4 Zr at 2.45 to 2.93 Å and 9 O at 2.60 to 2.99 Å, and one O atom has moved 2.0 Å away from it, and two O have formed a bond of 1.47 Å. At a charge of +3, it has 4 O at 1.81 to 1.89 Å.", "The defect's own relaxation in HSE06 gained 0.05 eV at +3, 0.04 eV at +2, 0.04 eV at +1, 0.02 eV at 0 and 0.03 eV at −1.", "The following capture's numbers are only for information, and aren't settled, since one of its two states isn't counted as stable. At a charge of 0 the defect can capture an electron from the conduction-band bottom, which frees 3.44 eV. The atoms then move, by 6.7 amu^½ Å in mass-weighted distance, and give 1.56 eV to phonons, so the emission peaks at 1.88 eV. Of that relaxation, 0.35 eV is the correction for the cell's size, mostly for the ions' polarisation beyond it. The motion and its forces are only those within the cell. By the forces that set off that motion, the phonons' mean energy is 51 meV, and so the Huang–Rhys factor is 31. That makes the band 0.66 eV wide at half its height in the cold, and 0.76 eV at 300 K. The two states' parabolas cross 0.57 eV up, which is the classical barrier to capture without light. Any error in HSE06's gap passes into these energies. This capture is at the level (0/−1), 1.85 eV above the valence-band top and 3.44 eV below the conduction-band bottom. That isn't among the levels above, since the state at a charge of 0 misses being stable by 0.33 eV where it comes nearest. In that state, with one unpaired electron and 63% of the atoms' spin on one O, it has 4 O at 2.16 to 2.60 Å and 3 Zr at 2.51 to 2.60 Å, and one O atom has moved 0.8 Å away from it.", "The study stops at a charge of +3, though the defect may have more electrons to lose. So a level may be missing where the Fermi level is low.", "HSE06 often makes so wide a gap too narrow, by a few tenths of an eV or, in the widest, by over 2 eV, so levels may lie further from one edge or both than is given, and one just inside the true gap may be missed."], "on DD-RSH-CAM": ["Our DFT code then relaxed the perfect cell and eight of the defect's structures in DD-RSH-CAM, on the same lattice. The perfect cell's atoms moved by up to 0.06 Å, which gained 0.17 eV, and the defect's structures were given the same moves beforehand. The valence-band top and the gap of 6.33 eV are DD-RSH-CAM's by our DFT code for the crystal's own cell, whose atoms were relaxed likewise, but on a k-mesh and with its symmetry kept. That widened the gap by 0.17 eV. DD-RSH-CAM's share of exact exchange falls from 100% at short range to 21% at long range, which is the inverse of the crystal's electronic permittivity, and is half way between at 0.3 Å. Where a band edge is made of d levels whose shell isn't full, DD-RSH-CAM's gap can be far too wide: by 1 to 3 eV in the monoxides from MnO to NiO (Liu et al., 2020, J. Phys.: Condens. Matter 32, 015502). In our tests it is 0.7 eV too wide in TiO₂, whose shell is empty, and in LiCoO₂, whose cobalt has no moment, it is 6.5 eV where HSE06 gives 4.2.", "At each structure's end our DFT code searched for a lower electronic state, with the net spin free. The atoms were held in that search, so it can miss a state that is lower only once they have moved. For the states that count it found none more than 0.03 eV lower.", "At a charge of +2 the defect was also relaxed from the structure and spin that it has in HSE06, which gave no clearly lower state that it holds tightly. Last, this hybrid relaxed the defect straight from each supplied structure. At +1 that gave the state that counts, whose gain on relaxing is from there. At −1 that gave no clearly lower state that is counted.", "With r²SCAN, VASP also relaxed the states that are stable or nearly so in a larger supercell, of 144 atoms whose images lie 12.5 Å apart, and corrected them likewise. That changed their energies by +0.02 eV at +3, +0.07 eV at +2, +0.06 eV at +1, +0.04 eV at 0 and +0.02 eV at −1. DD-RSH-CAM wasn't run in that cell, and its energies at those charges are given the same changes. Any other charge takes the change of the nearest one that was repeated. But the hybrid's state takes +0.09 eV at −1 instead, which is r²SCAN's change for another of its structures or spins.", "As the Fermi level rises through the gap, the defect's charge goes from +3 to +1, then −1. (+3/+1) lies 1.66 eV above the valence-band top and 4.67 eV below the conduction-band bottom. It takes more than one electron at once (negative U), and there the charge +2 lies 0.35 eV higher. (+1/−1) lies 2.92 eV above the valence-band top and 3.41 eV below the conduction-band bottom. It takes more than one electron at once (negative U), and there the charge 0 lies 0.19 eV higher.", "Counting from the valence-band top, the study from r²SCAN's energies, in HSE06's gap of 5.2 eV, has (+3/+1) at 1.11 eV; (+1/−1) at 2.04 eV. That puts (+3/+1) 4.10 eV and (+1/−1) 3.17 eV below HSE06's conduction-band bottom.", "At a charge of −1, it has 8 O at 2.46 to 2.98 Å and 4 Zr at 2.52 to 2.96 Å, and one O atom has moved 0.9 Å away from it. At a charge of +1, it has 4 Zr at 2.45 to 2.96 Å and 8 O at 2.60 to 2.92 Å, and one O atom has moved 2.0 Å away from it, and two O have formed a bond of 1.45 Å. At a charge of +3, it has 4 O at 1.78 to 1.89 Å.", "The defect's own relaxation in DD-RSH-CAM gained 0.15 eV at +3, 0.23 eV at +2, 0.15 eV at +1, 0.06 eV at 0 and 0.08 eV at −1.", "The following capture's numbers are only for information, and aren't settled, since one of its two states isn't counted as stable. At a charge of 0 the defect can capture an electron from the conduction-band bottom, which frees 3.60 eV. The atoms then move, by 3.6 amu^½ Å in mass-weighted distance, and give 1.59 eV to phonons, so the emission peaks at 2.00 eV. Of that relaxation, 0.34 eV is the correction for the cell's size, mostly for the ions' polarisation beyond it. The motion and its forces are only those within the cell. By the forces that set off that motion, the phonons' mean energy is 49 meV, and so the Huang–Rhys factor is 32. That makes the band 0.66 eV wide at half its height in the cold, and 0.77 eV at 300 K. The two states' parabolas cross 0.63 eV up, which is the classical barrier to capture without light. Any error in DD-RSH-CAM's gap passes into these energies. This capture is at the level (0/−1), 2.73 eV above the valence-band top and 3.60 eV below the conduction-band bottom. That isn't among the levels above, since the state at a charge of 0 misses being stable by 0.19 eV where it comes nearest. In that state, with one unpaired electron and 69% of the atoms' spin on one O, it has 4 O at 2.17 to 2.59 Å and 3 Zr at 2.51 to 2.59 Å, and one O atom has moved 0.8 Å away from it.", "The study stops at a charge of +3, though the defect may have more electrons to lose. So a level may be missing where the Fermi level is low."]}, "run_times": ["HSE06 single point, with a search for lower states, in our DFT code (72 atoms): 295 s on 8 vCPUs (AMD EPYC).", "HSE06 relaxation, with a search for lower states, in our DFT code (72 atoms): 188 s on 8 vCPUs (AMD EPYC).", "HSE06 band edges of the host in our DFT code (12 atoms): 12 s on 16 vCPUs (AMD EPYC).", "HSE06 relaxation of the host's own cell in our DFT code (12 atoms): 41 s on 8 vCPUs (AMD EPYC).", "HSE06 band edges of the host in our DFT code (12 atoms): 31 s on 8 vCPUs (Intel Xeon).", "HSE06 relaxation, with a search for lower states, in our DFT code, 6 runs (73 atoms): 16 to 27 s each on one H200.", "DD-RSH-CAM single point, with a search for lower states, in our DFT code (72 atoms): 439 s on 8 vCPUs (AMD EPYC).", "DD-RSH-CAM relaxation, with a search for lower states, in our DFT code (72 atoms): 479 s on 8 vCPUs (AMD EPYC).", "DD-RSH-CAM band edges of the host in our DFT code (12 atoms): 20 s on 16 vCPUs (AMD EPYC).", "DD-RSH-CAM relaxation of the host's own cell in our DFT code (12 atoms): 230 s on 8 vCPUs (Intel Xeon).", "DD-RSH-CAM band edges of the host in our DFT code (12 atoms): 51 s on 8 vCPUs (AMD EPYC).", "DD-RSH-CAM relaxation, with a search for lower states, in our DFT code, 6 runs (73 atoms): 27 to 47 s each on one H200.", "HSE06 relaxation, with a search for lower states, in our DFT code, 2 runs (73 atoms): 17 s each on one H100.", "HSE06 single point, with a search for lower states, in our DFT code (73 atoms): 11 s on one H200.", "DD-RSH-CAM relaxation, with a search for lower states, in our DFT code, 2 runs (73 atoms): 28 to 29 s each on one H100.", "DD-RSH-CAM single point, with a search for lower states, in our DFT code (73 atoms): 16 s on one H200.", "HSE06 single point of a reference in our DFT code (2 atoms): 6 s on 8 vCPUs (AMD EPYC).", "r²SCAN single point, with a search for lower states, in our DFT code, 4 runs (72 to 73 atoms): 36 to 77 s each on 8 vCPUs (AMD EPYC, AMD EPYC 9755).", "r²SCAN single point of a reference in our DFT code (2 atoms): 4 s on 8 vCPUs (AMD EPYC).", "G₀W₀ of the host in our DFT code (12 atoms): 22 s on 16 vCPUs (AMD EPYC).", "G₀W₀ of a doped supercell in our DFT code, 3 runs (73 atoms): 45 to 113 s each on 16 vCPUs (AMD EPYC, AMD EPYC 9755)."]}